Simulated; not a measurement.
{"formula": "Yb2In", "space_group": "Pnma", "property": "Bader charges", "method": {"name": "r²SCAN, with Bader's analysis of the density", "program": "our DFT code", "known_error": "In our tests on over 100 crystals, our DFT code's and VASP's mean charges of an element differed by 0.01 e in the median, and by about 0.3 e at most, in perchlorates, where our DFT code's match a calculation with all the electrons."}, "notes": ["Sites are numbered by element in the order of the structure's list, and are given only where an element's atoms differ by 0.05 e or more.", "A Bader charge is not an oxidation state: in a salt it's usually smaller, and in an alloy it also counts how the atoms share the space.", "Our own script averages the atoms' charges, and gives any maximum of the density on a bond between two like atoms of a non-metal or metalloid to those atoms.", "Electrons between the atoms, as in an electride, count as an atom's unless the density has a maximum there.", "The values leave out spin–orbit coupling.", "The remaining notes are on the crystal's structure and ground state.", "r²SCAN binds trivalent Yb too weakly, by about 0.6 eV for each Yb atom beyond its usual error, and divalent YbCl₂ by 0.4, in our tests against measurement. It also puts Yb's filled 4f levels too high, which narrows the gap of a compound of divalent Yb or closes it."], "caution": "The crystal's structure or ground state is in some doubt; see the notes after the results.", "structure": {"cell": {"a": 6.913, "b": 5.235, "c": 9.643}, "sites": [["Yb", "4c", 0.0287, 0.25, 0.2121], ["Yb", "4c", 0.1856, 0.25, 0.571], ["In", "4c", 0.2207, 0.25, 0.8971]], "relaxed_in": "r²SCAN", "starting_structure": "a calculated one from the Materials Project"}, "values": {"mean_charges_e": {"Yb": 1.06, "In": -2.12}, "charges_of_unlike_sites_e": {"Yb1": 1.03, "Yb2": 1.09}, "mean_basin_volumes_Å3": {"Yb": 21.4, "In": 44.4}}, "ground_state": {"method": "r²SCAN", "program": "our DFT code", "energy_above_hull_meV_per_atom": 0, "magnetic_order": "none"}, "notes_on_the_results": {"notes": ["The remaining notes are on the crystal's structure and ground state.", "One compound that might be among its lowest competing phases, Yb₂₈In₁₁ (structure by analogy, space group Imm2, with 39 atoms in its primitive cell), went uncalculated, so the energy above the hull may be too low.", "Spin–orbit coupling takes the ground state's density of states at the Fermi level from 1.49 to 3.84 per eV per atom. So large a change may come from a sharp peak, and is then unreliable."]}, "run_times": {"this_property": ["Our DFT code, r²SCAN single point with Bader charges (12 atoms, 280 k-points): 33 s on 16 vCPUs (AMD EPYC)."]}}